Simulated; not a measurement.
{"formula": "RbLiSeO4", "space_group": "P6_3", "property": "relaxed structure and formation energy", "method": {"name": "r²SCAN", "program": "dft", "known_error": "On oxides and halides in our tests, it missed measured formation enthalpies by 0.07 eV per atom and volumes by 1% on average. Its competing phases and elements may have used any of our builds. Put on one zero, their energies agreed within 0.13 meV per atom in nine of ten, but about one magnetic run in fifty ended in another state."}, "notes": ["A learned potential took the relaxation's first steps, and DFT finished it. No distortion of lower symmetry was looked for, except any that an order of spins or orbitals brings, so the crystal may be unstable against one.", "The hull is built from a list of measured and predicted phases of these elements, in the same method. Most of those were relaxed by a learned potential and then loosely by DFT, which in a few left the potential's cell as it was.", "A label such as O1 counts that element's sites, in the structure's order.", "The formation energy is relative to bcc Rb, bcc Li, trigonal Se and O₂ molecules.", "Our list of phases has no other structure of this formula, so none was compared.", "The gap in r²SCAN is typically 20 to 30% too narrow, by our tests."], "values": {"formation_energy_eV_per_atom": -1.563, "energy_above_hull_meV_per_atom": 0, "cohesive_energy_eV_per_atom": 3.88, "band_gap_eV": 4.85, "gap_is_direct": false, "least_direct_gap_eV": 4.91, "density_g_per_cm3": 3.38, "volume_Å3_per_atom": 16.52, "magnetic_order": "none", "dimensions_of_bonding": 3, "is_polar": true, "nearest_neighbours_Å": {"Se–O": 1.64, "Li–O": 1.94, "Rb–O": 2.96}, "neighbours": {"Rb": "9 O (3 at 2.96, 3 at 3.11 and 3 at 3.12 Å)", "Li": "4 O at 1.94 Å [LiO₄ tetrahedron, angles 105 to 113°]", "Se": "4 O at 1.64 Å [SeO₄ tetrahedron]", "O1": "1 Se at 1.64 Å, 1 Li at 1.94 Å and 3 Rb at 3.11 Å", "O2": "1 Se at 1.64 Å, 1 Li at 1.94 Å and 2 Rb at 2.96 and 3.12 Å"}, "shortest_distances_of_other_pairs_Å": {"Rb–Li": 3.53}, "lowest_mixture_of_other_formulas": [{"formula": "Li2SeO4", "space_group": "R-3", "share_of_atoms": 0.5, "formation_energy_eV_per_atom": -1.569, "structure_is_from": "the Materials Project"}, {"formula": "Rb2SeO4", "space_group": "Pnma", "share_of_atoms": 0.5, "formation_energy_eV_per_atom": -1.547, "structure_is_from": "the Materials Project"}], "energy_above_that_mixture_meV_per_atom": -5}, "structure": {"cell": {"a": 5.376, "c": 9.244}, "sites": [["Rb", "2a", 0, 0, 0], ["Li", "2b", "1/3", "2/3", 0.1824], ["Se", "2b", "1/3", "2/3", 0.7949], ["O", "2b", "1/3", "2/3", 0.9727], ["O", "6c", 0.0366, 0.384, 0.7382]], "relaxed_in": "r²SCAN", "before_relaxation": {"source": "a calculated one from the Open Quantum Materials Database", "space_group": "P6_3", "cell": {"a": 5.332, "c": 9.147}, "sites": [["Rb", "2a", 0, 0, 0], ["Li", "2b", "1/3", "2/3", 0.1878], ["Se", "2b", "1/3", "2/3", 0.7968], ["O", "2b", "1/3", "2/3", 0.9787], ["O", "6c", 0.0345, 0.3722, 0.7393]]}}, "notes_on_the_results": {"notes": ["Through its 4 O, Li shares corners with 4 Se. Through its 4 O, Se shares corners with 4 Li. That count leaves out Rb.", "The relaxed crystal is itself among the listed phases, one from OQMD.", "No moments survive from a start with parallel spins.", "The band gap is indirect, from a point near k = (0, 0, 0.33) to Γ. At their nearest, the two edges' k-points lie 0.23 Å⁻¹ apart. The least direct gap lies at a point near k = (0, 0, 0.07). Here k is in the reciprocal axes of the conventional cell."]}, "run_times": {"relaxation_and_ground_state": ["The learned potential PET-MAD, first guess at the structure, which DFT may not use (14 atoms): 14 s on 4 vCPUs (AMD EPYC).", "r²SCAN single point, 2 runs (14 atoms): 12 s (75 k-points, spin-polarised) and 21 s (196 k-points) on 4 vCPUs (Intel Xeon).", "r²SCAN relaxation (14 atoms, 75 k-points, 5 steps): 22 s on 4 vCPUs (Intel Xeon).", "r²SCAN single point with band energies, 3 runs (14 atoms, 75 k-points): from 13 s (bands at 6 k-points) to 20 s (bands at 61 k-points) on 4 vCPUs (Intel Xeon), summing to 48 s.", "Together these used 7.8 vCPU-minutes."]}}